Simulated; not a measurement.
{"formula": "ScNi2Ga", "space_group": "Fm-3m", "property": "Bader charges", "method": {"name": "r²SCAN, with Bader's analysis of the density", "program": "our DFT code", "known_error": "In our tests on over 100 crystals, our DFT code's and VASP's mean charges of an element differed by 0.01 e in the median, and by about 0.3 e at most, in perchlorates, where our DFT code's match a calculation with all the electrons."}, "notes": ["A Bader charge is not an oxidation state: in a salt it's usually smaller, and in an alloy it also counts how the atoms share the space.", "Our own script averages the atoms' charges, and gives any maximum of the density on a bond between two like atoms of a non-metal or metalloid to those atoms.", "Electrons between the atoms, as in an electride, count as an atom's unless the density has a maximum there.", "The remaining notes are on the crystal's structure and ground state.", "A real form can lie above another if it is made at high pressure or temperature. DFT can also misrank two forms, as r²SCAN puts rutile above anatase, and hcp Co above bcc."], "values": {"mean_charges_e": {"Sc": 1.51, "Ni": -0.7, "Ga": -0.11}, "mean_basin_volumes_Å3": {"Sc": 9.7, "Ni": 14.7, "Ga": 14.6}}, "structure": {"cell": {"a": 5.987}, "sites": [["Sc", "4a", 0, 0, 0], ["Ni", "8c", 0.25, 0.25, 0.25], ["Ga", "4b", 0.5, 0.5, 0.5]], "relaxed_in": "r²SCAN", "starting_structure": "a measured one from the Crystallography Open Database"}, "ground_state": {"method": "r²SCAN", "program": "our DFT code", "energy_above_hull_meV_per_atom": 26, "magnetic_order": "none"}, "notes_on_the_results": {"notes": ["The remaining notes are on the crystal's structure and ground state.", "Another structure of this formula, one from OQMD in space group P6_3/mmc, lies 7 meV per atom below the crystal."]}, "run_times": {"this_property": ["Our DFT code, r²SCAN single point with Bader charges (4 atoms, 16×16×16 k-mesh): 9 s on 4 vCPUs (AMD EPYC)."]}}